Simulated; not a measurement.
{"material": "amorphous SiO₂/largely crystalline HfO₂ with an oxide layer of 75% Pr and 25% Gd", "family": "dipole layers between amorphous silica and largely crystalline hafnia", "design": {"dopant": "Pr", "codopant": "Gd", "share": 25}, "added_cations_1e14_per_cm2": {"Gd": 1.81, "Pr": 5.44}, "method": "Learned potentials made this structure. NEP89 quenched the two films, and PET-MAD relaxed them, and then, with every mass set to 25 u, melted the middle of the stack at 5000 K, held it at 3200 K for 4.5 ps, cooled it to 1400 K in 9 ps and then to 100 K, and relaxed it. r²SCAN in VASP at 420 eV (PAW, Γ point, dipole correction) then relaxed it for up to 12 steps, towards 0.12 eV/Å. Atoms tagged 0 stayed where the potentials put them, and those tagged 2 moved as one body. A threshold shift is the vacuum step of a blank, which is the same stack with a layer of HfO₂, less this stack's. The learned potential is poor for open 4f shells, so it melted Y in place of Gd, and only the DFT relaxation tells the two apart. There Gd is trivalent, with its 4f electrons held in the core, so their levels are left out of the gap. The learned potential is poor for open 4f shells, so it melted La in place of Pr, and only the DFT relaxation tells the two apart. There Pr is trivalent, with its 4f electrons held in the core, so their levels are left out of the gap. Our DFT code has no PAW file of Eu, Gd or Yb with 4f in the core, so VASP calculated these cells. The undoped ones are our DFT code's.", "check_against_measurements": "This method missed its check: for six elements, differences between mean shifts were 0.32 V off, where 0.25 was allowed and predicting no change gives 0.44. That supports a large change's direction, and not its size. The other quantities are unchecked. Measured with Gd alone, in other stacks: about −0.35 V from a cap of unknown dose, though +0.11 V without the gate's silicon overlayer (Caraveo-Frescas et al., Applied Physics Letters, 2012). No measured shift was compared for Pr.", "limits": "There is no silicon channel, gate metal or fixed charge, and the layer was put at the interface by hand. The potentials have no explicit long-range electrostatics. PET-MAD's energies favour large dipoles more than r²SCAN's do, so it probably exaggerates differences between layers. The slab's free faces can set its gap. The melt's height is fixed by an assumed volume for each oxide, which the added thickness mostly repeats.", "note": "This is one small glass. Its step scatters from glass to glass by 0.6 to 1.2 V, depending on the layer, so only the mean of many is a prediction. A state's shares are of its weight inside VASP's PAW spheres, and another division would give other shares.", "caution": "Some of these results are doubtful; see the notes after them.", "zero_of_the_shifts": "The blank only adds HfO₂ to HfO₂, which should shift nothing, yet its vacuum step lies 0.26 ± 0.05 V from that of the stack with no layer, for an unknown cause. So the zero of these shifts is unsure by about that much, and those from the blank were mostly more negative than the measured ones.", "threshold_shift_of_all_cells_V": {"mean": -0.551, "standard_error": 0.065, "cells": 128, "mean_from_the_stack_with_no_layer": -0.287}, "r2SCAN": {"vacuum_step_hafnia_less_silica_eV": -1.713, "slab_gap_eV": 4.278, "highest_filled_state_shares": {"Si": 0.01, "O": 0.92, "Hf": 0.03, "Pr": 0.01, "Gd": 0.03}, "lowest_empty_state_shares": {"Si": 0.0, "O": 0.14, "Hf": 0.85, "Pr": 0.01, "Gd": 0.0}, "threshold_shift_V": 0.472, "largest_force_left_eV_per_angstrom": 0.203, "dopants": {"Gd": {"effective_coordination_number": 5.49, "oxygen_bond_angstrom": 2.281, "share_of_its_oxygens_on_Si": 0.18, "share_of_its_oxygens_on_Hf": 0.73}, "Pr": {"effective_coordination_number": 5.74, "oxygen_bond_angstrom": 2.426, "share_of_its_oxygens_on_Si": 0.46, "share_of_its_oxygens_on_Hf": 0.58}}, "Si_O_Si_bridges": 42, "oxygens_on_one_Si": 12, "O_O_bonds": 0}, "structure_from_the_learned_potentials": {"cell_angstrom": [10.5, 10.5, 29.0], "elements": "Si Si O O O O Si Si O Si Si Si O O Si O O O O O Si Si Si O Si Si O O Si Si O Si O O O O O Si Si O O O O O O O O O O O Si O Si O O O Si O O O Si O O O O O O O O Si Si O O O O O Hf Hf Hf O O O Hf O O O O O Hf O Hf O Hf O O O O Hf O O Hf O Hf Hf Hf O O Hf Hf O Hf O O O O O Hf O O O O O Hf Hf Hf O Hf O Hf O O O O O O Hf O O O O O Hf O Hf O Pr O O O Gd Gd Pr Pr O O O Pr O Pr O O O O Pr", "tags": "11101110100010000010101010011111000100001110011001001010010111100110010111211111121212222121212112221222111211222212111221212112221111222222112111111111111111111111", "positions_angstrom": [[2.963, 2.636, 11.356], [8.501, 0.737, 8.996], [2.39, 5.852, 9.391], [2.651, 1.291, 7.009], [4.748, 5.076, 13.133], [1.784, 10.15, 10.384], [4.547, 8.971, 12.583], [8.625, 1.405, 5.899], [10.148, 8.736, 11.297], [2.862, 2.906, 6.939], [1.826, 6.92, 8.292], [10.411, 3.842, 5.85], [4.942, 7.468, 12.096], [6.499, 3.457, 7.173], [7.624, 4.631, 7.217], [4.256, 3.054, 6.018], [7.015, 5.874, 6.393], [8.949, 10.359, 5.477], [8.816, 9.232, 13.815], [7.37, 8.236, 5.351], [0.447, 9.323, 9.987], [3.783, 0.12, 7.046], [3.651, 4.794, 9.418], [3.461, 9.398, 6.015], [3.569, 1.914, 14.382], [7.291, 8.768, 8.557], [8.755, 1.414, 7.543], [9.741, 5.018, 12.61], [0.185, 5.795, 13.623], [6.718, 5.9, 9.655], [0.13, 7.434, 13.542], [1.968, 9.765, 14.245], [2.096, 7.242, 5.146], [6.136, 8.044, 7.667], [7.091, 1.838, 5.413], [3.112, 9.027, 13.377], [9.135, 4.276, 6.762], [0.604, 6.722, 5.633], [6.324, 7.329, 6.204], [3.176, 3.6, 8.398], [1.372, 2.663, 11.515], [3.639, 2.236, 12.818], [8.386, 1.777, 10.188], [7.843, 4.937, 8.78], [9.776, 2.42, 5.268], [7.274, 7.499, 9.67], [1.081, 8.128, 9.091], [1.421, 3.504, 6.433], [3.222, 7.095, 7.469], [0.705, 10.027, 13.262], [3.409, 7.758, 5.991], [8.639, 8.682, 7.598], [10.097, 8.876, 12.908], [4.869, 7.239, 5.482], [4.323, 9.744, 11.162], [10.0, 7.893, 5.368], [8.78, 8.806, 5.95], [3.515, 1.531, 10.281], [7.026, 10.352, 8.805], [6.664, 5.532, 11.245], [5.779, 6.135, 12.497], [6.851, 6.465, 13.687], [3.617, 4.047, 10.855], [5.224, 0.85, 6.822], [3.758, 9.966, 8.507], [1.673, 5.197, 13.864], [5.149, 5.498, 9.168], [0.204, 5.249, 5.013], [0.657, 6.54, 7.251], [3.358, 10.442, 10.052], [5.748, 2.313, 6.301], [9.831, 10.28, 9.295], [6.202, 5.966, 20.27], [3.747, 1.317, 17.893], [7.953, 2.469, 23.982], [7.769, 6.524, 16.282], [10.104, 4.232, 19.804], [4.926, 4.251, 19.91], [4.798, 7.74, 19.769], [4.205, 7.169, 15.211], [3.083, 3.172, 15.336], [2.704, 5.973, 23.975], [10.28, 7.574, 19.803], [10.395, 2.471, 23.925], [8.805, 8.164, 18.524], [7.955, 5.967, 23.977], [2.697, 9.472, 23.979], [10.349, 7.724, 21.968], [9.1, 7.72, 23.554], [2.236, 5.51, 16.437], [6.513, 9.468, 22.454], [1.069, 5.95, 20.231], [9.101, 0.718, 23.557], [0.796, 7.39, 18.049], [7.626, 4.215, 22.165], [6.203, 0.818, 18.277], [6.079, 7.839, 18.187], [3.847, 0.72, 23.555], [5.099, 0.718, 21.97], [7.628, 0.716, 22.169], [2.407, 2.52, 18.836], [5.1, 7.718, 21.968], [3.847, 7.721, 23.552], [3.85, 4.22, 23.556], [10.299, 0.844, 19.827], [6.332, 9.506, 20.257], [3.767, 2.459, 20.288], [1.264, 5.973, 22.449], [7.292, 9.531, 18.325], [3.725, 5.908, 19.982], [6.513, 5.967, 22.453], [7.627, 7.72, 22.167], [5.099, 4.219, 21.972], [10.351, 0.72, 21.969], [0.628, 9.466, 20.168], [10.396, 5.972, 23.922], [3.624, 5.407, 14.779], [6.342, 2.451, 20.309], [8.434, 2.511, 13.758], [2.377, 7.724, 22.16], [2.378, 0.723, 22.163], [3.782, 9.602, 19.755], [6.512, 2.466, 22.455], [7.631, 2.418, 18.599], [1.261, 9.473, 22.449], [1.037, 2.488, 20.376], [4.926, 0.754, 19.853], [10.391, 9.473, 23.924], [1.264, 2.472, 22.451], [2.702, 2.472, 23.98], [5.307, 4.577, 15.735], [8.868, 4.061, 18.086], [9.042, 5.943, 19.967], [7.471, 9.478, 16.294], [5.138, 9.468, 23.922], [9.1, 4.217, 23.552], [5.144, 2.468, 23.928], [5.146, 5.972, 23.928], [7.949, 9.469, 23.987], [2.378, 4.222, 22.165], [3.459, 7.595, 18.185], [2.34, 5.956, 18.422], [10.35, 4.218, 21.966], [5.085, 2.921, 16.737], [5.693, 9.495, 13.623], [7.642, 4.521, 14.82], [9.966, 5.533, 15.134], [3.667, 4.023, 18.17], [6.191, 3.989, 18.319], [7.491, 5.974, 18.418], [6.182, 7.831, 15.31], [2.418, 9.576, 17.727], [7.265, 0.665, 14.55], [1.423, 9.057, 15.604], [1.07, 4.09, 18.328], [2.515, 0.729, 14.75], [0.848, 3.878, 15.988], [9.047, 2.512, 20.098], [9.682, 7.887, 16.049], [1.051, 1.062, 18.236], [8.744, 0.512, 18.593], [5.027, 1.622, 15.041], [7.099, 2.49, 16.452], [9.652, 2.878, 11.715]]}, "structure_after_r2SCAN": {"cell_angstrom": [10.5, 10.5, 29.0], "elements": "Si Si O O O O Si Si O Si Si Si O O Si O O O O O Si Si Si O Si Si O O Si Si O Si O O O O O Si Si O O O O O O O O O O O Si O Si O O O Si O O O Si O O O O O O O O Si Si O O O O O Hf Hf Hf O O O Hf O O O O O Hf O Hf O Hf O O O O Hf O O Hf O Hf Hf Hf O O Hf Hf O Hf O O O O O Hf O O O O O Hf Hf Hf O Hf O Hf O O O O O O Hf O O O O O Hf O Hf O Pr O O O Gd Gd Pr Pr O O O Pr O Pr O O O O Pr", "tags": "11101110100010000010101010011111000100001110011001001010010111100110010111211111121212222121212112221222111211222212111221212112221111222222112111111111111111111111", "positions_angstrom": [[3.087, 2.648, 11.351], [8.517, 0.729, 8.996], [2.381, 5.843, 9.386], [2.651, 1.291, 7.009], [4.873, 5.132, 12.973], [1.851, 10.187, 10.356], [4.819, 9.011, 12.488], [8.625, 1.405, 5.899], [10.28, 8.783, 11.284], [2.862, 2.906, 6.939], [1.826, 6.92, 8.292], [10.411, 3.842, 5.85], [5.25, 7.525, 11.998], [6.499, 3.457, 7.173], [7.624, 4.631, 7.217], [4.256, 3.054, 6.018], [7.015, 5.874, 6.393], [8.949, 10.359, 5.477], [9.166, 9.17, 13.843], [7.37, 8.236, 5.351], [0.518, 9.368, 9.944], [3.783, 0.12, 7.046], [3.671, 4.808, 9.4], [3.461, 9.398, 6.015], [3.893, 1.937, 14.325], [7.291, 8.768, 8.557], [8.755, 1.414, 7.543], [9.957, 5.067, 12.65], [0.533, 5.799, 13.576], [6.74, 5.91, 9.614], [0.543, 7.439, 13.449], [2.304, 9.78, 14.203], [2.096, 7.242, 5.146], [6.136, 8.044, 7.667], [7.091, 1.838, 5.413], [3.432, 9.004, 13.362], [9.135, 4.276, 6.762], [0.604, 6.722, 5.633], [6.324, 7.329, 6.204], [3.176, 3.6, 8.398], [1.504, 2.641, 11.568], [3.857, 2.266, 12.766], [8.461, 1.767, 10.19], [7.843, 4.937, 8.78], [9.776, 2.42, 5.268], [7.3, 7.502, 9.653], [1.124, 8.16, 9.057], [1.421, 3.504, 6.433], [3.222, 7.095, 7.469], [1.034, 10.02, 13.221], [3.409, 7.758, 5.991], [8.639, 8.682, 7.598], [10.423, 8.87, 12.877], [4.869, 7.239, 5.482], [4.441, 9.763, 11.095], [10.0, 7.893, 5.368], [8.78, 8.806, 5.95], [3.608, 1.553, 10.254], [7.026, 10.352, 8.805], [6.8, 5.469, 11.166], [5.981, 6.136, 12.412], [7.107, 6.408, 13.556], [3.676, 4.071, 10.831], [5.224, 0.85, 6.822], [3.758, 9.966, 8.507], [1.994, 5.137, 13.781], [5.159, 5.535, 9.151], [0.204, 5.249, 5.013], [0.657, 6.54, 7.251], [3.427, 10.468, 10.04], [5.748, 2.313, 6.301], [9.865, 10.278, 9.259], [6.675, 6.071, 20.075], [4.172, 1.29, 17.812], [8.445, 2.587, 23.752], [8.165, 6.595, 16.08], [10.601, 4.331, 19.601], [5.425, 4.346, 19.691], [5.258, 7.843, 19.558], [4.605, 7.155, 15.085], [3.434, 3.174, 15.317], [3.195, 6.092, 23.746], [10.734, 7.681, 19.606], [10.886, 2.59, 23.695], [9.26, 8.285, 18.341], [8.447, 6.086, 23.747], [3.188, 9.591, 23.75], [10.84, 7.843, 21.738], [9.591, 7.839, 23.325], [2.633, 5.598, 16.312], [7.004, 9.587, 22.225], [1.555, 6.097, 20.048], [9.592, 0.836, 23.327], [1.247, 7.504, 17.881], [8.117, 4.334, 21.935], [6.669, 0.949, 18.073], [6.534, 7.964, 17.994], [4.338, 0.838, 23.325], [5.59, 0.837, 21.74], [8.12, 0.835, 21.939], [2.911, 2.616, 18.648], [5.591, 7.836, 21.738], [4.338, 7.84, 23.322], [4.341, 4.339, 23.326], [10.761, 0.985, 19.615], [6.814, 9.634, 20.056], [4.256, 2.573, 20.104], [1.755, 6.092, 22.219], [7.746, 9.648, 18.136], [4.216, 5.979, 19.74], [7.005, 6.086, 22.224], [8.118, 7.838, 21.937], [5.59, 4.337, 21.742], [10.842, 0.838, 21.739], [1.126, 9.597, 19.889], [10.887, 6.091, 23.692], [3.967, 5.412, 14.698], [6.834, 2.559, 20.094], [8.768, 2.52, 13.564], [2.868, 7.842, 21.931], [2.87, 0.841, 21.933], [4.267, 9.688, 19.624], [7.004, 2.584, 22.225], [8.118, 2.508, 18.387], [1.752, 9.592, 22.22], [1.528, 2.591, 20.173], [5.385, 0.848, 19.644], [10.882, 9.592, 23.694], [1.755, 2.59, 22.222], [3.193, 2.591, 23.751], [5.732, 4.567, 15.501], [9.423, 4.102, 17.832], [9.548, 6.029, 19.735], [7.895, 9.606, 16.149], [5.629, 9.587, 23.692], [9.592, 4.336, 23.322], [5.635, 2.587, 23.699], [5.637, 6.091, 23.698], [8.44, 9.587, 23.758], [2.869, 4.34, 21.935], [3.908, 7.725, 18.021], [2.793, 6.1, 18.234], [10.841, 4.336, 21.736], [5.558, 2.978, 16.563], [6.009, 9.585, 13.454], [8.102, 4.599, 14.655], [10.36, 5.601, 15.112], [4.198, 4.055, 17.958], [6.708, 4.081, 18.111], [7.959, 6.068, 18.206], [6.58, 7.895, 15.149], [2.755, 9.68, 17.691], [7.597, 0.713, 14.394], [1.764, 9.107, 15.578], [1.601, 4.216, 18.212], [2.888, 0.723, 14.708], [1.19, 3.925, 15.936], [9.525, 2.636, 19.891], [10.083, 7.978, 15.922], [1.457, 1.254, 18.014], [9.198, 0.613, 18.431], [5.394, 1.66, 14.911], [7.566, 2.555, 16.235], [9.808, 2.999, 11.565]]}, "notes_on_the_results": {"known_limit": "Where our DFT code holds a lanthanide's 4f shell in the core, it uses pslibrary's PAW files with an added f projector. That projector was set by agreement with VASP, so a repeat in VASP isn't wholly independent. "}, "run_times": ["melt and quench of 2 cells with the learned potential PET-MAD, 64 runs (164 atoms): 1,934 to 5,823 s each on 4 vCPUs (AMD EPYC, Intel Xeon).", "r²SCAN relaxation in VASP, 128 runs (164 atoms): 898 to 4,539 s each on 16 vCPUs (AMD EPYC, Intel Xeon).", "HSE06 single point in VASP, 4 runs (164 atoms): 1,324 to 2,390 s each on 16 vCPUs (AMD EPYC, Intel Xeon)."]}